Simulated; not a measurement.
{"formula": "YCuF6", "space_group": "R-3", "property": "magnetic ground state among collinear orders", "method": {"name": "r²SCAN", "program": "dft", "known_error": "On insulators without a U in our tests, it told rightly whether a magnet has a net moment or is an antiferromagnet in 124 of 135, missed measured ordered moments by 0.4 μB on average, and gave an order to 9 of 22 that really have none. Its competing phases and elements may have used one too. Put on one zero, their energies agreed within 0.13 meV per atom in nine of ten, but about one magnetic run in fifty ended in another state."}, "notes": ["The moments are spins alone, and a site's is that within a sphere whose radius is about 0.4 of its atom's shortest bond."], "caution": "Some of these results are doubtful; see the notes after them.", "structure": {"cell": {"a": 5.182, "c": 14.184}, "sites": [["Y", "3a", 0, 0, 0], ["Cu", "3b", 0, 0, 0.5], ["F", "18f", 0.0155, 0.3022, 0.5775]], "relaxed_in": "r²SCAN", "starting_structure": "a calculated one from the Alexandria database"}, "values": {"magnetic_order": "antiferromagnetic", "kind_of_order_is_decided_in_this_method": true, "net_moment_μB_per_formula_unit": 0.0, "site_moments_μB": {"Cu": [1.25, -1.25], "F": [0.12, -0.12]}, "list_of_orders": [{"order": "the ground state's order (spins opposed in 2/3 of the Cu–Cu pairs at 5.18 Å and 1/3 at 5.60 Å)", "energy_meV_per_magnetic_atom": -3.3}, {"order": "spins opposed in none of the Cu–Cu pairs at 5.18 Å and all at 5.60 Å", "energy_meV_per_magnetic_atom": -2.8}, {"order": "parallel spins", "energy_meV_per_magnetic_atom": 0}, {"order": "spins opposed in 2/3 of the Cu–Cu pairs at 5.18 Å and 2/3 at 5.60 Å", "energy_meV_per_magnetic_atom": 0.0}]}, "ground_state": {"method": "r²SCAN", "program": "dft", "energy_above_hull_meV_per_atom": 58}, "notes_on_the_results": {"notes": ["By their coarse meshes of k-points, the list's energies can be several meV off.", "Spins are opposed in 2/3 of the Cu–Cu pairs at 5.18 Å and in 1/3 at 5.60 Å. The spins form alternating (101) layers, 4.3 Å apart.", "This is the lowest state found from five collinear starts. The list's distances and energies, per Cu, are from rougher runs with fewer k-points, on the structure relaxed from parallel spins. With the full k-points, and relaxed only where that promised a gain, this state lies 3.3 meV per Cu below parallel spins. Relaxing this order promised next to no gain, so its structure is the one to which the parallel start relaxed. The list leaves out the state without moments, which lies at +1211.", "Without a U, the gap in r²SCAN of a compound with moments on an open d shell can be several times too narrow."]}}